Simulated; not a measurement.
{"formula": "(NH3OH)2SiF6·2H2O", "space_group": "C2/c", "property": "band gap", "method": {"name": "HSE06, without phonons or spin–orbit coupling, but for the values that name the coupling", "program": "dft", "known_error": "In our tests on crystals of molecules or rare-gas atoms, HSE06's gap was 2 to 4.6 eV narrower than our G₀W₀'s and 3.8 narrower than one measured band gap, though 0.3 above one edge of absorption."}, "notes": ["Coordinates of k are in the reciprocal axes of the conventional cell."], "structure": {"cell": {"a": 13.166, "b": 7.239, "c": 10.266, "beta": 128.81}, "sites": [["N", "8f", 0.2437, 0.0787, 0.1999], ["H", "8f", 0.0608, 0.2784, 0.4192], ["H", "8f", 0.0583, 0.4968, 0.421], ["H", "8f", 0.1441, 0.0657, 0.1248], ["H", "8f", 0.1801, 0.4115, 0.3685], ["H", "8f", 0.2179, 0.389, 0.6783], ["H", "8f", 0.231, 0.3191, 0.845], ["Si", "4e", 0, 0.8856, 0.25], ["O", "8f", 0.1148, 0.389, 0.458], ["O", "8f", 0.2004, 0.4081, 0.2891], ["F", "8f", 0.0054, 0.0526, 0.3713], ["F", "8f", 0.0043, 0.2778, 0.8718], ["F", "8f", 0.1643, 0.1152, 0.874]], "relaxed_in": "r²SCAN+rVV10", "starting_structure": "a measured one from the Crystallography Open Database"}, "values": {"band_gap_eV": 8.56, "gap_type": "direct", "valence_top_at": "Γ", "conduction_bottom_at": "Γ", "least_direct_gap_eV": 8.56, "band_gap_with_spin_orbit_eV": 8.56}, "ground_state": {"method": "r²SCAN+rVV10", "program": "dft", "energy_above_hull_meV_per_atom": 135, "band_gap_eV": 7.06, "magnetic_order": "none"}, "notes_on_the_results": {"notes": ["The valence bands are as high at a point near k = (0.76, 0, −0.13), to within 0.01 eV.", "Spin–orbit coupling doesn't change the gap in r²SCAN on this structure, and so is taken not to change HSE06's.", "The remaining notes are on the crystal's structure and ground state.", "Its volume ends 6% smaller than in the measured structure from which it began. The calculation leaves out thermal and zero-point expansion."]}, "run_times": {"this_property": ["HSE06 single point with band energies (50 atoms, 18 k-points, bands at 5 k-points): 29 s on 16 vCPUs (AMD EPYC).", "r²SCAN single point, 2 runs (50 atoms): 7 s (36 k-points) and 12 s (100 k-points) on 16 vCPUs (AMD EPYC).", "r²SCAN single point with band energies, 2 runs (50 atoms, 36 k-points): 7 s (bands at 22 k-points) and 17 s (bands at 48 k-points) on 16 vCPUs (AMD EPYC).", "r²SCAN+SOC single point with band energies (50 atoms, 36 k-points, with a search for the band edges over many further k-points): 21 s on 16 vCPUs (AMD EPYC).", "Together these used 25 vCPU-minutes.", "Of these, the runs added for a study of the band edges with spin–orbit coupling (methods run: r²SCAN, r²SCAN+SOC) used 17 vCPU-minutes.", "A calculation may also rest on runs that weren't added for it."]}}